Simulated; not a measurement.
{"formula": "Sc3RuGa3Ge2", "space_group": "P-62m", "property": "Mössbauer parameters", "of": {"nucleus": "99Ru"}, "method": {"name": "r²SCAN", "program": "dft", "known_error": "In our tests its isomer shifts missed 11 measured ones by 0.06 mm/s on average, of a range of 1.9."}, "notes": ["The parameters are for atoms at rest. Velocities are for the γ ray of 89.4 keV. The coupling is eQVzz, for the excited level's tabulated quadrupole moment Q of +231 mb (Stone, IAEA, INDC(NDS)-0833, 2021).", "The isomer shift is against Ru metal, from the density at the nucleus by a straight line that is fitted to the measured shifts of 11 sites. Four of those are complex ions, which we calculated in salts of our own choice. We haven't compared this nucleus's calculated couplings with measured ones."], "structure": {"cell": {"a": 6.659, "c": 4.068}, "sites": [["Sc", "3f", 0.4155, 0, 0], ["Ru", "1a", 0, 0, 0], ["Ga", "3g", 0.7629, 0, 0.5], ["Ge", "2d", "1/3", "2/3", 0.5]], "relaxed_in": "r²SCAN", "starting_structure": "a calculated one from the Alexandria database"}, "values": {"sites": {"Ru": {"isomer_shift_mm_per_s": -0.31, "quadrupole_coupling_mm_per_s": 0.22, "Vzz_1e21_V_per_m2": 2.79, "asymmetry": 0, "Vzz_axis": "along c"}}}, "ground_state": {"method": "r²SCAN", "program": "dft", "energy_above_hull_meV_per_atom": 0, "magnetic_order": "none"}, "notes_on_the_results": {"notes": ["By Löwdin's projections, Ru's d orbitals hold 7.56 electrons, and dxy + dx²−y² − (dxz + dyz)/2 − dz² is +0.14, with z along the axis of Vzz. These counts move charge from anions to cations, so they compare only between sites with like neighbours, and to about 0.03 electron. A positive imbalance makes Vzz more positive, but uneven p orbitals, which aren't counted, often outweigh it."]}, "run_times": {"this_property": ["r²SCAN single point with electric field gradients (9 atoms, 2,940 k-points): 23 s on 16 vCPUs (AMD EPYC).", "r²SCAN single point with electric field gradients (9 atoms, 1,600 k-points): 39 s on 4 vCPUs (AMD EPYC).", "r²SCAN single point (9 atoms, 768 k-points): 44 s on 4 vCPUs (AMD EPYC).", "Together these used 12 vCPU-minutes."]}}